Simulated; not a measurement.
{"formula": "C13H14Cl2N2Pb", "space_group": "P2_1/m", "property": "refractive index and optical absorption", "method": {"name": "r²SCAN+rVV10 by independent particles, moved to HSE06's gap, without excitons, local fields, phonons or spin–orbit coupling", "program": "dft", "known_error": "In our tests on 54 crystals with direct gaps over 1.2 eV, it missed the refractive index measured below the gap by 3% on average, while Abbe numbers were about a quarter too high, and absorption near the edge was often only half the measured."}, "notes": ["Local fields would lower the index and the absorption most for light polarised perpendicular to its layers. In our tests on four layered semiconductors, that index less the one within the layers was 0.2 to 0.6 too high, so a large birefringence may be half the real one, and a small one many times too small or of the wrong sign. If p, d or f levels of Pb form a band edge, spin–orbit coupling mixes them, which can brighten a weak or forbidden transition, though not one that parity forbids, and can shrink the spread between polarisations.", "The onsets rest on HSE06's gap, which is too narrow in such halides, and leave out excitons, which lower a real edge and so take back part of that error. In our tests on five, that gap lay from 1.5 eV under the measured edge of absorption to 0.3 above it.", "In our tests on five halides of Tl or Pb, HSE06's gap with the coupling was 0.4 to 1.0 eV narrower than the measured one.", "Coordinates of k are in the reciprocal axes of the conventional cell.", "The remaining notes are on the crystal's structure and ground state.", "Without spin–orbit coupling, the gap in r²SCAN+rVV10 of a halide of Tl or Pb is typically about 10% too narrow."], "caution": "Some of these results are doubtful; see the notes after them.", "structure": {"cell": {"a": 4.168, "b": 15.192, "c": 11.113, "beta": 101.97}, "sites": [["N", "4f", 0.1415, 0.0779, 0.2365], ["H", "2e", 0.0789, 0.25, 0.8318], ["H", "2e", 0.9031, 0.25, 0.672], ["H", "4f", 0.0919, 0.5747, 0.9456], ["H", "4f", 0.1002, 0.5753, 0.4515], ["H", "4f", 0.3861, 0.1702, 0.6299], ["H", "4f", 0.3612, 0.0706, 0.9309], ["H", "4f", 0.3535, 0.0701, 0.4209], ["H", "4f", 0.5637, 0.1695, 0.7892], ["Pb", "2e", 0.2553, 0.25, 0.2272], ["C", "2e", 0.1342, 0.25, 0.7396], ["C", "4f", 0.0521, 0.5387, 0.8595], ["C", "4f", 0.0533, 0.544, 0.3617], ["C", "4f", 0.158, 0.0838, 0.7371], ["C", "4f", 0.2033, 0.0415, 0.8507], ["C", "4f", 0.1953, 0.0362, 0.3448], ["C", "4f", 0.3316, 0.1678, 0.7221], ["Cl", "2e", 0.6672, 0.25, 0.0407], ["Cl", "2e", 0.8634, 0.25, 0.4124]], "relaxed_in": "r²SCAN+rVV10", "starting_structure": "a measured one from the Crystallography Open Database"}, "values": {"refractive_index_at_long_wavelengths": 1.83, "electronic_permittivity": 3.33, "refractive_index_at_589_nm": 1.87, "refractive_index_at_589_nm_by_polarisation": {"at 16° from a": 1.78, "along b": 1.89, "at 28° from c": 1.94}, "birefringence_at_long_wavelengths": 0.153, "birefringence_at_589_nm": 0.167, "abbe_number": 25, "onset_of_direct_absorption_at_1_per_μm_eV": 4.32, "onset_above_band_gap_eV": 0.27, "onset_of_direct_absorption_at_10_per_μm_eV": 5.32, "direct_absorption_at_589_nm_per_μm": 0, "efficiency_of_an_ideal_solar_cell_0.5_μm_thick_by_direct_absorption_percent": 0.0}, "ground_state": {"method": "r²SCAN+rVV10", "program": "dft", "energy_above_hull_meV_per_atom": 153, "magnetic_order": "none"}, "notes_on_the_results": {"notes": ["Every transition is moved up by 0.83 eV, which makes the least direct gap 4.17 eV, as in HSE06. The band gap in HSE06 is 4.05 eV, and without phonons nothing is absorbed between the two.", "The transition across r²SCAN+rVV10's least direct gap, at a point near k = (0.18, 0, −0.1), is weak: its Kane energy 2|p|²/m is 0.03 eV, as a mean over polarisations. The first transition at that point whose mean Kane energy is 1 eV or more lies 1.10 eV higher.", "Some polarisation reaches 1 per μm at 4.24 eV, and at 4.94 eV all of them do, a spread of 0.70 eV. The first polarisation lies at 7° from a and the last along a, 6° apart. In between, the strongest absorption falls back to 1.0 per μm, at 4.86 eV.", "Up to 11 eV, the mean ε₂, smoothed, has peaks of 7.5 at 6.1 eV and 2.9 at 7.2 eV.", "Spin–orbit coupling, which is left out, narrows the least direct gap by 0.08 eV, and may move the onsets by as much.", "The remaining notes are on the crystal's structure and ground state.", "The crystal's relaxation moved far from the starting structure.", "Its volume ends 6% smaller than in the measured structure from which it began. The calculation leaves out thermal and zero-point expansion."]}, "run_times": {"this_property": ["HSE06 single point with band energies (64 atoms, 10 k-points, bands at 8 k-points): 43 s on 32 vCPUs (AMD EPYC).", "r²SCAN+rVV10 single point with independent-particle optics, 2 runs (64 atoms, 28 k-points): 52 s (1 k-point for the optics, 92 empty bands) and 10 min (162 empty bands) on 16 vCPUs (AMD EPYC).", "Together these used 3.3 vCPU-hours."]}}